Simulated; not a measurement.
{"formula": "C9H13ClN2O2", "space_group": "P-1", "property": "band gap under pressure", "method": {"name": "r²SCAN+rVV10, from cells of slightly less and more volume with the shape and atoms relaxed, at 0 K", "program": "dft", "known_error": "In our tests of r²SCAN on nine mostly stiff crystals without moments, the gap's dE/d ln V was on average 1.0 eV from the measured one and its dE/dP 7 meV per GPa, though a soft crystal's error per GPa can be many times that."}, "notes": ["Its molecules, chains or layers are only weakly bound to one another, so the modulus, and any slope per GPa, is rough."], "caution": "Some of these results are doubtful; see the notes after them.", "values": {"gap_slope_with_pressure_meV_per_GPa": -50.3, "gap_slope_with_log_volume_eV": 0.57, "least_direct_gap_slope_with_log_volume_eV": 0.59, "hydrostatic_bulk_modulus_GPa": 11.4}, "structure": {"cell": {"a": 6.57, "b": 8.468, "c": 9.714, "alpha": 104.99, "beta": 100.01, "gamma": 99.15}, "sites": [["C", "2i", 0.1243, 0.2777, 0.274], ["C", "2i", 0.1532, 0.2254, 0.3975], ["C", "2i", 0.1658, 0.4471, 0.2816], ["C", "2i", 0.2255, 0.3462, 0.5353], ["C", "2i", 0.2401, 0.5725, 0.4152], ["C", "2i", 0.254, 0.3031, 0.6672], ["C", "2i", 0.2704, 0.5189, 0.544], ["C", "2i", 0.3221, 0.4243, 0.8], ["C", "2i", 0.3672, 0.5916, 0.8027], ["H", "2i", 0.0663, 0.1866, 0.1673], ["H", "2i", 0.1204, 0.0936, 0.3905], ["H", "2i", 0.1445, 0.1204, 0.9343], ["H", "2i", 0.1382, 0.4837, 0.1819], ["H", "2i", 0.2214, 0.1718, 0.6617], ["H", "2i", 0.2432, 0.7653, 0.3263], ["H", "2i", 0.2488, -0.0008, 0.0045], ["H", "2i", 0.3191, 0.8294, 0.5163], ["H", "2i", 0.34, 0.3924, 0.9017], ["H", "2i", 0.3564, 0.0063, 0.8053], ["H", "2i", 0.38, 0.7618, 0.6906], ["H", "2i", 0.4246, 0.6949, 0.9023], ["H", "2i", 0.431, 0.9766, 0.2422], ["O", "2i", 0.2787, 0.0844, 0.9549], ["O", "2i", 0.4209, 0.9637, 0.7212], ["N", "2i", 0.283, 0.7361, 0.4211], ["N", "2i", 0.3418, 0.633, 0.679], ["Cl", "2i", 0.147, 0.8072, 0.1055]], "relaxed_in": "r²SCAN+rVV10", "starting_structure": "a measured one from the Crystallography Open Database"}, "ground_state": {"method": "r²SCAN+rVV10", "program": "dft", "energy_above_hull_meV_per_atom": 134, "band_gap_eV": 1.98, "magnetic_order": "none"}, "notes_on_the_results": {"notes": ["With 2% less and more volume (steps of 0.02 in ln V), and the shape and atoms relaxed, the pressure changes by +0.25 and −0.21 GPa, which is a bulk modulus of 11.4 GPa. Each 1% of volume changes a by 0.38%, b by 0.43% and c by 0.35%, and the angles too.", "The r²SCAN+rVV10 gap changes by −11 meV when squeezed and by +11 meV when stretched, so dE/d ln V is 0.57 eV and dE/dP is −50.3 meV per GPa.", "The least direct gap changes by −15 meV when squeezed and by +9 meV when stretched, so its dE/d ln V is 0.59 eV and its dE/dP is −51.4 meV per GPa. The two sides differ, so that slope is rough.", "A slope of under 1 eV in the volume is within the method's error, so even its sign is unsure.", "The remaining notes are on the crystal's structure and ground state.", "Its volume ends 5% smaller than in the measured structure from which it began. The calculation leaves out thermal and zero-point expansion.", "In our tests on crystals of molecules, so narrow a gap in r²SCAN+rVV10 was typically 25 to 40% narrower than HSE06's, which may itself be too narrow."]}, "run_times": {"this_property": ["r²SCAN+rVV10 relaxation in a fixed cell, 11 runs (54 atoms, 96 k-points): from 38 s (1 step) to 2.8 min (6 steps) on 16 vCPUs (Intel Xeon), summing to 21 min.", "r²SCAN+rVV10 single point with band energies, 3 runs (54 atoms, 24 k-points): from 29 s (bands at 82 k-points) to 53 s (bands at 81 k-points) on 16 vCPUs (Intel Xeon), summing to 1.9 min.", "Together these used 6.2 vCPU-hours."]}}